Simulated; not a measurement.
{"formula": "Ca3MgFe2(CO3)6", "space_group": "P-1", "property": "lattice thermal conductivity", "of": {"temperature_K": 300}, "method": {"name": "the phonons' Boltzmann equation with three-phonon, four-phonon and isotope scattering but none by spins, and wave-like tunnelling between branches, on forces from r²SCAN+U", "program": "The DFT code, phono3py 4.13 and FourPhonon 1.3, with our own scripts for the force constants", "known_error": "In our test of r²SCAN near 300 K on 44 crystals that are bonded in three dimensions, it lay typically 13% above single crystals' measured values and 50% above polycrystals', and one in ten was off by a factor of 2. None of those was a metal or a magnet, or held hydrogen."}, "notes": ["Ca and Mg are ordered here on sites with like surroundings, over which a real sample may mix them at random. The conductivity is the ordered model's. Scattering by disorder is left out, so the disordered alloy's may be several times lower, above all where it mixes unlike masses.", "The conductivity is a mean over directions, for the perfect lattice as it is at 0 K, whether or not that survives to this temperature.", "The force constants were fitted to the forces in 70 randomly displaced supercells, with Born charges found by perturbation theory with PBEsol+U, on the crystal as relaxed in that, with a U of 3.5 eV on Fe.", "The forces are those of the antiferromagnetic state that was calculated, at 0 K. Heat that the spins carry is left out, and so is their scattering of phonons. That scattering would lower the lattice's part, above all where the spins are disordered. In our test at 300 K, MnF₂, MnO and MnTe, and NiO and Fe₂O₃ with a U, came out at 0.7 to 1.4 times their measured conductivities, but Cr₂O₃ at 3.4 times.", "The strongest bonds set the cubic forces' share, which says little of a loosely held atom.", "The carriers' medians are weighted by the heat that each mode carries, and that of the free path needn't be the product of the other two. These medians follow whichever modes still carry the heat, so more scattering can raise them.", "Branches are counted from the lowest at each wavevector.", "The phonons' mesh has 147 wavevectors, and a listed mode's share of the heat is that of all its equivalent wavevectors together. The modes nearest Γ also stand for the longer waves that the mesh misses, so their shares, and those of the lowest frequencies, depend on the mesh.", "Tunnelling between branches is in the conductivity, and is left out of the shares of the heat and of the medians.", "This cell is nearly made up of copies of a smaller one, whose branches it folds together, so tunnelling's share isn't settled. In our test, on structures that a learned potential relaxed and with its forces, practically pure MgO, Si and AlN in cells of 16 to 64 atoms got 11 to 25% less conductivity than in their own cells, and up to 22% of it counted as tunnelling, against under 1%.", "An element's sites are numbered in the order in which the structure lists them.", "The heat capacity and the diffusivity too are the vibrations' alone.", "Wavevectors q are in the reciprocal axes of the conventional cell.", "The remaining notes are on the crystal's structure and ground state.", "In our tests on oxides, the gap in r²SCAN with a U missed measured ones by 0.5 eV on average, and was about as often too wide as too narrow.", "r²SCAN+U can choose the wrong magnetic order, or give one to a crystal that really has none.", "With a U, an order of the d orbitals can distort a crystal far more than it really does."], "caution": "Some of these results are doubtful; see the notes after them.", "values": {"conductivity_W_per_m_K": 3.8, "conductivity_by_axis_W_per_m_K": {"a": 4.2, "b": 4.1, "c": 3.4}, "principal_conductivities_W_per_m_K": [3.3, 3.9, 4.3], "isotopically_pure_conductivity_W_per_m_K": 3.9, "conductivity_in_100_nm_grains_W_per_m_K": 3.2, "conductivity_by_axis_within_one_100_nm_grain_W_per_m_K": {"a": 3.6, "b": 3.5, "c": 2.6}, "frequency_below_which_heat_is_carried_in_100_nm_grains_cm-1": {"50%": 89, "90%": 199}, "percent_of_heat_by_the_lowest_three_branches_in_100_nm_grains": 42, "lattice_thermal_diffusivity_mm2_per_s": 1.6, "isochoric_heat_capacity_MJ_per_m3_K": 2.4, "heat_carriers": {"median_free_path_nm": 14, "median_speed_km_per_s": 3.1, "median_lifetime_ps": 4.5, "percent_of_heat_capacity_that_carries_half_the_heat": 1.2}, "frequency_below_which_heat_is_carried_cm-1": {"50%": 82, "90%": 184}, "percent_of_heat_by_frequency_cm-1": {"0 to 25": 4, "25 to 50": 27, "50 to 75": 13, "75 to 100": 25, "100 to 125": 11, "125 to 150": 5, "150 to 175": 4, "175 to 200": 3, "200 to 225": 2, "225 to 250": 1, "over 250": 4}, "percent_of_heat_by_branch": {"1": 15, "2": 20, "3": 14, "4": 8, "5": 6, "6": 12, "7 to 90": 26}, "modes_that_carry_the_most_heat": [{"branch": 3, "at": "q = (0, 0, 1/3)", "equivalent_wavevectors": 2, "frequency_cm-1": 41, "speed_km_per_s": 5.7, "lifetime_ps": 28, "percent_of_heat": 6.3}, {"branch": 2, "at": "q = (1/7, 0, 0)", "equivalent_wavevectors": 2, "frequency_cm-1": 48, "speed_km_per_s": 4.6, "lifetime_ps": 9.3, "percent_of_heat": 2.3}, {"branch": 2, "at": "q = (0, 0, 1/3)", "equivalent_wavevectors": 2, "frequency_cm-1": 24, "speed_km_per_s": 4.2, "lifetime_ps": 17, "percent_of_heat": 2.0}, {"branch": 6, "at": "q = (1/7, −1/7, 0)", "equivalent_wavevectors": 2, "frequency_cm-1": 92, "speed_km_per_s": 5.6, "lifetime_ps": 5.7, "percent_of_heat": 2.0}, {"branch": 2, "at": "q = (1/7, −1/7, 1/3)", "equivalent_wavevectors": 2, "frequency_cm-1": 45, "speed_km_per_s": 3.8, "lifetime_ps": 15, "percent_of_heat": 2.0}, {"branch": 1, "at": "q = (0, 0, 1/3)", "equivalent_wavevectors": 2, "frequency_cm-1": 23, "speed_km_per_s": 3.9, "lifetime_ps": 19, "percent_of_heat": 1.9}, {"branch": 2, "at": "q = (0, 1/7, 1/3)", "equivalent_wavevectors": 2, "frequency_cm-1": 43, "speed_km_per_s": 4.2, "lifetime_ps": 12, "percent_of_heat": 1.9}, {"branch": 2, "at": "q = (1/7, 0, −1/3)", "equivalent_wavevectors": 2, "frequency_cm-1": 42, "speed_km_per_s": 3.7, "lifetime_ps": 15, "percent_of_heat": 1.9}], "heat_capacity_weighted_anharmonic_linewidth_percent_of_frequency": 2.3, "cubic_forces_at_classical_thermal_displacements_percent_of_harmonic": 13, "four_phonon_percent_of_heat_carrying_phonons_scattering": 13, "tunnelling_percent_of_conductivity": null}, "structure": {"cell": {"a": 4.811, "b": 4.83, "c": 16.095, "alpha": 90.37, "beta": 90.38, "gamma": 119.43}, "sites": [["Ca", "1a", 0, 0, 0], ["Ca", "2i", 0.3283, 0.6633, 0.3364], ["Mg", "1b", 0, 0, 0.5], ["Fe", "2i", 0.3361, 0.6682, 0.832], ["C", "2i", 0.0057, 0.0015, 0.7542], ["C", "2i", 0.3341, 0.6657, 0.09], ["C", "2i", 0.3366, 0.6687, 0.575], ["O", "2i", 0.0298, 0.7467, 0.7545], ["O", "2i", 0.0571, 0.6423, 0.0884], ["O", "2i", 0.0923, 0.3882, 0.5762], ["O", "2i", 0.2592, 0.275, 0.7527], ["O", "2i", 0.2705, 0.0201, 0.2477], ["O", "2i", 0.2988, 0.9143, 0.5762], ["O", "2i", 0.3603, 0.412, 0.09], ["O", "2i", 0.3804, 0.2955, 0.4242], ["O", "2i", 0.4136, 0.0601, 0.9115]], "relaxed_in": "r²SCAN+U (U = 2.5 eV on Fe)", "starting_structure": "a calculated one from the Materials Project"}, "ground_state": {"method": "r²SCAN+U", "program": "dft", "energy_above_hull_meV_per_atom": 1, "magnetic_order": "antiferromagnetic"}, "notes_on_the_results": {"notes": ["Those differ slightly, which adds to the error of any difference between the runs, and can by itself fail a check.", "The direction of the lowest principal value lies 13° from c.", "The conductivity would be 14% higher without four-phonon scattering, and unchanged in the relaxation-time approximation.", "Our own correction for the longest sound waves, which phono3py's mesh samples poorly, gives 12% of the conductivity.", "The grains' walls are taken to scatter every phonon. The conductivity in grains includes 0.68 W/(m K) of tunnelling, which was calculated again with the walls' scattering added to the modes' widths. The values by axis within one grain include tunnelling.", "Tunnelling isn't calculated again for the mean values without four-phonon scattering and with one isotope of each element, but is held at 0.67 W/(m K).", "By the fitted force constants, the lowest optical mode at Γ is 68 cm⁻¹, moving the atoms mostly along a, with 52% of its kinetic energy on O (10% on O8), 20% on Ca (12% on Ca1) and 13% on C; and the lowest mode of the waves that double the cell, at q = (0, 0, 1/2), is 33 cm⁻¹, moving the atoms mostly along a, with 45% of its kinetic energy on O, 26% on Fe, 18% on Ca (13% on Ca1) and 11% on C. Under 40 cm⁻¹ the fit can be off by tens of cm⁻¹, and can hide a weak instability. A mode can be low because its atoms are heavy, so these shares needn't show which atom is held most loosely.", "A separate calculation of its harmonic spectrum, by frozen waves, found no imaginary mode at its own wavevectors.", "The remaining notes are on the crystal's structure and ground state.", "The crystal's relaxation began in space group P-3 with 30 atoms in the primitive cell, and didn't keep that symmetry."]}, "run_times": {"this_property": ["Drawing of randomly displaced supercells: 9 s on 4 vCPUs (AMD EPYC).", "r²SCAN+U single point, 67 runs (spin-polarised): from 94 s (180 atoms, 2 k-points) to 33 min (300 atoms, 3 k-points) on 16 vCPUs, summing to 7.6 h.", "r²SCAN+U single point, with its SCF unconverged, 7 runs (spin-polarised): from 18 min (300 atoms, 1 k-point) to 2.3 h (300 atoms, 2 k-points) on 16 vCPUs (AMD EPYC), summing to 7.1 h.", "r²SCAN+U single point, 7 runs (spin-polarised): from 23 min (300 atoms, 1 k-point) to 1.9 h (300 atoms, 2 k-points) on 32 vCPUs, summing to 9.3 h.", "PBEsol+U single point, 3 runs (60 atoms, spin-polarised): from 22 s (20 k-points) to 59 s (64 k-points) on 16 vCPUs (AMD EPYC), summing to 1.9 min.", "PBEsol+U search for the lowest filling of the orbitals (60 atoms, 6 k-points, spin-polarised, light settings): 76 s on 16 vCPUs (AMD EPYC).", "PBEsol+U relaxation (60 atoms, 20 k-points, spin-polarised, 6 steps): 80 s on 16 vCPUs (AMD EPYC).", "PBEsol+U single point with band energies, 2 runs (60 atoms, 64 k-points, spin-polarised): 57 s (bands at 15 k-points) and 92 s (bands at 53 k-points) on 16 vCPUs (AMD EPYC).", "PBEsol+U DFPT permittivity and Born charges with their ground state (60 atoms, 20 k-points, spin-polarised): 26 min on 16 vCPUs (AMD EPYC).", "phono3py and FourPhonon, phonon Boltzmann transport with three-phonon scattering and randomly sampled four-phonon processes, after a fit of force constants to given forces (30 atoms, 147 three-phonon q-points): 36 min on 32 vCPUs (AMD EPYC).", "Together these used 562 vCPU-hours."]}}